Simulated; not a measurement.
{"formula": "YbPdIn2", "space_group": "Cmcm", "property": "dilute substitutional solute", "of": {"solute": "Al"}, "method": {"name": "r²SCAN supercell, relaxed in a fixed cell and corrected for its strain", "program": "dft", "known_error": "In pure non-magnetic metals, plain r²SCAN missed 22 measured heats of solution by 0.13 eV on average and up to 0.5, 32 changes of volume by 0.6 Å³ and up to 3.8, with transition metals' the worst, and 18 bindings with a vacancy by 0.07 eV and up to 0.2, and all three heats at saturation were 0.3 to 0.7 eV too high; no compound was checked."}, "notes": ["One atom of Al took the place of one of In or Pd or Yb in a supercell of 48 atoms that repeats every 10.3 Å, and the atoms were relaxed in the fixed cell. Each of three unlike sites was calculated.", "The values leave out spin–orbit coupling.", "The remaining notes are on the crystal's structure and ground state.", "r²SCAN binds trivalent Yb too weakly, by about 0.6 eV for each Yb atom beyond its usual error, and divalent YbCl₂ by 0.4, in our tests against measurement. It also puts Yb's filled 4f levels too high, which narrows the gap of a compound of divalent Yb or closes it."], "caution": "The crystal's structure or ground state is in some doubt; see the notes after the results.", "values": {"replaces": "In", "heat_of_solution_from_its_element_eV": -0.38, "chemical_potential_of_the_replaced_atom_for_that_heat_from_its_element_eV": -0.42, "heat_of_solution_at_saturation_eV": 0.3, "change_of_volume_Å3_per_solute_atom": -6.4}, "structure": {"cell": {"a": 4.442, "b": 10.342, "c": 7.767}, "sites": [["Yb", "4c", 0, 0.0681, 0.25], ["Pd", "4c", 0, 0.784, 0.25], ["In", "8f", 0, 0.3576, 0.0519]], "relaxed_in": "r²SCAN", "starting_structure": "a calculated one from the Materials Project"}, "ground_state": {"method": "r²SCAN", "program": "dft", "energy_above_hull_meV_per_atom": 0, "magnetic_order": "none"}, "notes_on_the_results": {"notes": ["Its heat of solution on In is −0.38 eV, counted from fcc Al (space group Fm-3m), so dissolving it gives off heat. That is for the growth of the host that favours the solute most, with a chemical potential, counted from the element at 0 K, of −0.42 eV for In, in equilibrium with solid YbPdIn (structure by analogy). The heat would be 0.23 eV on Pd and 0.48 eV on Yb, in the growth that favours each. So those differences needn't be site preferences. The Al prefers the site of In to that of Yb by 0.99 eV where the host is grown poorest in In, the site of In to that of Pd by 0.40 eV where it is poorest in Pd, and the site of In to that of Pd by 0.49 eV where it is poorest in Yb. At saturation the heat on In is 0.30 eV, with chemical potentials, counted from the elements at 0 K, of −0.68 eV for Al and −0.42 eV for In, in equilibrium with solid YbIn₂ from the Materials Project, solid YbPdIn (structure by analogy) and solid PdAl from the Materials Project. That heat depends on how stable solid YbPdIn really is, for which only a predicted structure was used. The higher the heat at saturation, the less dissolves.", "With the Al on In, relaxing moves the nearest atoms: 3 Pd by 0.11 Å inwards; 4 In by up to 0.10 Å inwards. The Al ends 0.14 Å off the site, and as nearest neighbours has 3 Pd at 2.61 to 2.65 Å and 4 In at 3.01 to 3.17 Å. By the cell's stress and the host's bulk modulus, each atom of Al would shrink the crystal by 6.4 Å³, or 29% of a mean atom's volume. This state has no moments, and no run started with one on the solute.", "On Pd the Al would change the volume by +4.8 Å³, and has 6 In at 2.82 to 2.87 Å and 3 Yb at 3.04 to 3.20 Å. On Yb it would change the volume by −8.6 Å³, and has 3 Pd at 2.63 to 2.91 Å and 10 In at 3.29 to 3.52 Å.", "No site between the atoms was calculated. Each cell was relaxed again after the Al had been pushed 0.3 Å off its place, so that no symmetry could hold it. That gained no more than 0.02 eV. A lower form may still have been missed. Zero-point motion and the entropy of vibrations are left out.", "The remaining notes are on the crystal's structure and ground state.", "Learned potentials relaxed some other structures of this formula and put them higher, and DFT didn't calculate them, so one may still be lower.", "Spin–orbit coupling takes the ground state's density of states at the Fermi level from 0.73 to 1.71 per eV per atom. So large a change may come from a sharp peak, and is then unreliable."]}, "run_times": {"this_property": ["Choice of a supercell: 3 s on 16 vCPUs (AMD EPYC).", "r²SCAN single point, 9 runs: from 8 s (8 atoms, 864 k-points) to 7.1 min (48 atoms, 144 k-points) on 16 vCPUs, summing to 22 min.", "r²SCAN relaxation in a fixed cell, 9 runs (48 atoms, 3×3×3 k-mesh): from 43 s (4 steps) to 2.9 min (5 steps) on 16 vCPUs, summing to 14 min.", "Together these used 9.6 vCPU-hours.", "Its runs, timed or not, include those on the perfect crystal, but not any shared ones behind its elements' energies and its competing phases."]}}